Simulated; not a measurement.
{"formula": "Y11Ag4In9", "space_group": "Cmmm", "property": "Bader charges", "method": {"name": "r²SCAN, with Bader's analysis of the density", "program": "our DFT code", "known_error": "In our tests on over 100 crystals, our DFT code's and VASP's mean charges of an element differed by 0.01 e in the median, and by about 0.3 e at most, in perchlorates, where our DFT code's match a calculation with all the electrons."}, "notes": ["Sites are numbered by element in the order of the structure's list, and are given only where an element's atoms differ by 0.05 e or more.", "A Bader charge is not an oxidation state: in a salt it's usually smaller, and in an alloy it also counts how the atoms share the space.", "Our own script averages the atoms' charges, and gives any maximum of the density on a bond between two like atoms of a non-metal or metalloid to those atoms.", "Electrons between the atoms, as in an electride, count as an atom's unless the density has a maximum there."], "structure": {"cell": {"a": 14.682, "b": 22.111, "c": 3.742}, "sites": [["Y", "2a", 0, 0, 0], ["Y", "4g", 0.3, 0, 0], ["Y", "4i", 0, 0.1615, 0], ["Y", "4i", 0, 0.3672, 0], ["Y", "8p", 0.2384, 0.1734, 0], ["Ag", "8q", 0.1511, 0.4, 0.5], ["In", "2c", 0.5, 0, 0.5], ["In", "8q", 0.1061, 0.2624, 0.5], ["In", "8q", 0.1421, 0.0728, 0.5]], "relaxed_in": "r²SCAN", "starting_structure": "a calculated one from the Alexandria database"}, "values": {"mean_charges_e": {"Y": 1.51, "Ag": -1.46, "In": -1.19}, "charges_of_unlike_sites_e": {"Y1": 1.43, "Y2": 1.63, "Y3": 1.39, "Y4": 1.63, "Y5": 1.46, "In1": -0.62, "In2": -1.28, "In3": -1.25}, "mean_basin_volumes_Å3": {"Y": 17.9, "Ag": 27.4, "In": 33.4}}, "ground_state": {"method": "r²SCAN", "program": "our DFT code", "energy_above_hull_meV_per_atom": 7, "magnetic_order": "none"}, "run_times": {"this_property": ["Our DFT code, r²SCAN single point with Bader charges (24 atoms, 168 k-points): 20 s on 16 vCPUs (AMD EPYC)."]}}